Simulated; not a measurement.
{"formula": "NiPS3", "space_group": "C2/m", "property": "pair of antisites", "of": {"defect": "P and S on each other's sites", "charge": 0}, "method": {"name": "r²SCAN+rVV10 supercell, relaxed in a fixed cell", "program": "dft", "known_error": "It wasn't checked against measurement; in our tests larger cells changed it by up to 0.52 eV, and may change it by more where the two atoms aren't neighbours or leave their sites."}, "notes": ["Two nearby atoms of unlike elements, from among P and S, were exchanged in an antiferromagnetic supercell of 60 atoms that repeats every 10.0 Å, and all atoms were relaxed in the fixed cell.", "Only the neutral defect was calculated, though in a crystal with a gap a charged one may cost less.", "An element's sites are numbered in the order in which the structure lists them.", "The remaining notes are on the crystal's structure and ground state.", "Without a U, the gap in r²SCAN+rVV10 of a compound with moments on an open d shell can be several times too narrow.", "r²SCAN+rVV10 can choose the wrong magnetic order, or give one to a crystal that really has none."], "values": {"energy_to_exchange_two_nearby_atoms_eV": 3.25}, "structure": {"cell": {"a": 5.806, "b": 10.053, "c": 6.628, "beta": 106.88}, "sites": [["Ni", "4g", 0, 0.1666, 0], ["P", "4i", 0.4424, 0, 0.8295], ["S", "4i", 0.2384, 0, 0.241], ["S", "8j", 0.2516, 0.3287, 0.2403]], "relaxed_in": "r²SCAN+rVV10", "starting_structure": "a calculated one from the Materials Project"}, "ground_state": {"method": "r²SCAN+rVV10", "program": "dft", "energy_above_hull_meV_per_atom": 0, "magnetic_order": "antiferromagnetic"}, "notes_on_the_results": {"notes": ["The cheapest pair is P–S1 (2.04 Å), whose exchange takes 3.25 eV.", "The mean distance to the atoms that were nearest to each site goes from 2.07 to 2.12 Å with S on P's site (2 P and 2 S, which end at 2.06 to 2.23 Å) and from 2.04 to 2.06 Å with P on S1's site (1 S).", "The crystal's gap in r²SCAN+rVV10 is 1.54 eV, and the swap leaves 2.0 electrons in it, about 0.4 eV above the valence band.", "A learned potential (PET-OMat) gave DFT its first guesses, and found no other low minimum by pushing the atoms around this pair, leaving aside any in which it goes back. Also relaxed: P–S2 (2.04 Å), 0.01 eV higher. The relaxation kept any symmetry that the pair has, which may be all that stops its atoms from going back."]}, "run_times": {"this_property": ["The learned potential PET-OMat, relaxations of a supercell with an antisite pair (60 atoms, 2 defect positions): 42 s on 16 vCPUs (Intel Xeon).", "r²SCAN+rVV10 relaxation in a fixed cell, 3 runs (60 atoms, 6 k-points, spin-polarised): from 39 s (4 steps) to 79 s (7 steps) on 16 vCPUs, summing to 2.7 min.", "r²SCAN+rVV10 single point, 3 runs (spin-polarised): from 9 s (20 atoms, 48 k-points) to 80 s (60 atoms, 16 k-points) on 16 vCPUs (Intel Xeon), summing to 2.8 min.", "r²SCAN+rVV10 single point (20 atoms, 18 k-points, spin-polarised): 30 s on 4 vCPUs (Intel Xeon).", "Together these used 1.7 vCPU-hours.", "Its runs, timed or not, include those on the perfect crystal."]}}